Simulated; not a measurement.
{"formula": "Sr2Bi2Ti2OF2", "space_group": "I4/mmm", "property": "dilute substitutional solute", "of": {"solute": "Si"}, "method": {"name": "r²SCAN supercell, relaxed in a fixed cell and corrected for its strain", "program": "dft", "known_error": "In pure non-magnetic metals, plain r²SCAN missed 22 measured heats of solution by 0.13 eV on average and up to 0.5, 32 changes of volume by 0.6 Å³ and up to 3.8, with transition metals' the worst, and 18 bindings with a vacancy by 0.07 eV and up to 0.2, and all three heats at saturation were 0.3 to 0.7 eV too high; no compound was checked; no magnet was checked in this functional."}, "notes": ["The values leave out spin–orbit coupling.", "The remaining notes are on the crystal's structure and ground state.", "Without a U, r²SCAN can turn an insulating oxide or halide with moments into a metal.", "r²SCAN can give a metal moments that are too large, or that the real one lacks, and can choose the wrong order."], "caution": "Some of these results are doubtful; see the notes after them.", "values": {"replaces": "Bi", "heat_of_solution_from_its_element_eV": 0.22, "chemical_potential_of_the_replaced_atom_for_that_heat_from_its_element_eV": -0.5, "heat_of_solution_at_saturation_eV": 1.7, "change_of_volume_Å3_per_solute_atom": -10.0}, "structure": {"cell": {"a": 4.135, "c": 21.483}, "sites": [["Sr", "4e", 0, 0, 0.1856], ["Bi", "4e", 0, 0, 0.4022], ["Ti", "4c", 0, 0.5, 0], ["O", "2a", 0, 0, 0], ["F", "4d", 0, 0.5, 0.25]], "relaxed_in": "r²SCAN", "starting_structure": "a calculated one from the Materials Project"}, "ground_state": {"method": "r²SCAN", "program": "dft", "energy_above_hull_meV_per_atom": 0, "magnetic_order": "antiferromagnetic"}, "notes_on_the_results": {"notes": ["One atom of Si took the place of one of Bi or O or Ti or Sr or F in an antiferromagnetic supercell of 72 atoms that repeats every 11.7 Å, and the atoms were relaxed in the fixed cell. Each of nine unlike sites was calculated.", "Its heat of solution on Bi is 0.22 eV, counted from Si (space group Fd-3m). That is for the growth of the host that favours the solute most, with a chemical potential, counted from the element at 0 K, of −0.50 eV for Bi, in equilibrium with solid Sr₃BiF₄ from our own calculations, solid Sr₄Bi₃ (structure by analogy) and solid Ti₂O from the Materials Project. The heat would be 0.22 eV on Bi, 0.79 eV on O, 2.45 eV on Ti, 2.58 eV on Ti, 2.75 eV on Sr, 2.75 eV on Sr, 4.33 eV on F and 4.33 eV on F, in the growth that favours each. So those differences needn't be site preferences. The Si prefers the site of Bi to that of O by 0.63 eV where the host is grown poorest in Bi, the site of Bi to that of O by 0.55 eV where it is poorest in O, the site of Bi to that of O by 0.96 eV where it is poorest in Ti, the site of Bi to that of O by 0.65 eV where it is poorest in Sr, and the site of Bi to that of O by 0.72 eV where it is poorest in F. At saturation the heat on Bi is 1.70 eV, with chemical potentials, counted from the elements at 0 K, of −1.03 eV for Si and −0.05 eV for Bi, in equilibrium with solid TiO from the Materials Project, solid Sr₃BiF₄ from our own calculations, solid Ti₅Si₃O (structure by analogy) and solid Sr₂Bi₃ from the Materials Project. That heat depends on how stable solid Sr₃BiF₄ and solid Ti₅Si₃O really are, for which only a predicted structure was used. The higher the heat at saturation, the less dissolves.", "With the Si on Bi, relaxing moves the nearest atoms: 4 Ti by 0.10 Å inwards on average. The Si ends 0.24 Å off the site, and as nearest neighbours has 4 Ti at 2.63 to 2.71 Å. By the cell's stress and the host's bulk modulus, each atom of Si would shrink the crystal by 10.0 Å³, or 49% of a mean atom's volume. For the fixed cell's strain, 0.01 eV has been taken off its energy there. The Si itself has next to no moment. The cell has a net moment of 0.13 μB.", "On Bi the Si would change the volume by −10.1 Å³, and has 4 Ti at 2.63 to 2.71 Å. On O it would change the volume by +28.0 Å³, ends 0.70 Å off the site, and has 4 Ti at 2.44 Å. On Ti it would change the volume by +12.0 Å³, ends 0.51 Å off the site, and has 1 O at 1.72 Å. On Sr it would change the volume by +12.8 Å³, ends 1.79 Å off the site, and has 1 O at 1.83 Å. On F it would change the volume by +20.9 Å³, ends 1.67 Å off the site, and has 2 Bi at 2.64 Å and 2 Sr at 2.79 Å.", "With the Si on Ti, a check fails. It changes the moments of atoms over 5.1 Å away by up to 0.4 μB, so the supercell has left the crystal's magnetic state. That bears only on a much dearer site's figure.", "No site between the atoms was calculated. Each cell was relaxed again after the Si had been pushed 0.3 Å off its place, so that no symmetry could hold it. That gained no more than 0.02 eV. A lower form may still have been missed. Zero-point motion and the entropy of vibrations are left out.", "Only the neutral solute was calculated. The host's bands only touch or overlap slightly, so the real crystal may have a gap, and a charged solute may then cost less.", "The remaining notes are on the crystal's structure and ground state.", "In its magnetic order, a distortion strains the crystal by up to 0.8% and shifts atoms by up to 0.06 Å, which is averaged out in the structure that is given.", "Spin–orbit coupling takes the ground state's density of states at the Fermi level from 0.06 to 0.01 per eV per atom."]}, "run_times": {"this_property": ["Choice of a supercell: 2 s on 16 vCPUs (AMD EPYC).", "r²SCAN single point, 3 runs (18 atoms, 480 k-points, spin-polarised): 2.4 to 3.1 min each on 16 vCPUs (AMD EPYC), summing to 8.2 min.", "r²SCAN single point, 9 runs (72 atoms, 120 k-points, spin-polarised): 6.5 to 21 min each on 32 vCPUs, summing to 97 min.", "r²SCAN relaxation in a fixed cell, 27 runs (72 atoms, 18 k-points, spin-polarised): from 2.0 min (6 steps) to 29 min (17 steps) on 16 vCPUs (AMD EPYC), summing to 2.7 h.", "Together these used 97 vCPU-hours.", "Its runs, timed or not, include those on the perfect crystal, but not any shared ones behind its elements' energies and its competing phases."]}}